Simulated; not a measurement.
{"material": "amorphous Hf₆₁Al₂₅Zr₉Sc₅ oxide", "family": "amorphous high-κ oxides", "design": {"base": "Hf", "second": "Sc", "second_percent": 5, "third": "Zr", "third_percent": 9, "fourth": "Al", "fourth_percent": 25, "nitrogen": 0}, "nominal_atomic_percent": {"Al": 8.77, "Hf": 21.4, "O": 64.91, "Sc": 1.75, "Zr": 3.16}, "method": "One cell of this glass, which learned potentials quenched from the melt and DFT then relaxed. One cell's values scatter about the glass's. Springs kept the hot anions from pairing. So fast a quench leaves more disorder than a real glass has, and the composition may really crystallise or unmix. VASP then calculated the cells in r²SCAN+rVV10 at one k-point, without spin. A cell counts as relaxed if no force is over 0.15 eV/Å. A learned potential proposes how the ions follow a strain or a field, and directions in which it slides are pinned. That can leave one cell's modulus a fifth too high. The moduli are Voigt's averages, an upper bound. Neighbours are counted within 1.32 times the cation's usual distance to its three nearest anions, and their means are over the cations. The mean bond length averages each kind of bond's median. The formation energy is from the elements' crystals and molecules, whose runs had their own cutoff and k-meshes, with no correction. The electrons' responses are plain r²SCAN's. The spectrum is of independent electrons on a finer mesh, with the empty bands raised by HSE06's shift. Tauc's line is fitted where α is 30,000 to 200,000 per cm, and no gap is given where it ends well below the cells' lowest transitions. The index is at 633 nm, from ε∞ in a finite field, with that spectrum's dispersion.", "check_against_measurements": {"summary": "Against measurements on dense films and bulk glasses of oxides and oxynitrides, this method's mean error, and its root-mean-square error in a change, were: density 1% low and 5% (45 cases); Young's modulus 18% low and 21% (29 cases); index 1% high and 3% (34 cases); dielectric constant κ 3% low and 37% (76 cases); Tauc gap 13% low and 23% (31 cases, and 1 with no value). Over amorphous materials of all sorts, they were 1% high and 2% for 50 bond lengths, and 1% high and 13% for 53 coordination numbers. No formation energy or thermal conductivity was compared.", "properties": {"density": {"bar": "met", "least_change_taken_as_resolved": "12%"}, "Young's modulus": {"bar": "missed, with an error in a change of 21% (23% among films), against a bar of 11% and 64% for predicting no change", "least_change_taken_as_resolved": "26%"}, "refractive index": {"bar": "missed, with an error in a change of 4.1% among films, against a bar of 3.5% and 19% for predicting no change", "least_change_taken_as_resolved": "7%"}, "dielectric constant κ": {"bar": "missed, with an error in a change of 37% (45% among films), against a bar of 15% and 90% for predicting no change", "least_change_taken_as_resolved": "57%"}, "Tauc gap": {"bar": "missed, with an error in a change of 23%, against a bar of 9% and 39% for predicting no change", "least_change_taken_as_resolved": "26%"}, "mean bond length": {"bar": "missed, with an error in a change of 2.7% among films, against a bar of 2% and 22% for predicting no change", "least_change_taken_as_resolved": "4%"}, "mean coordination number": {"bar": "missed, with an error in a change of 13% (15% among films), against a bar of 10% and 69% for predicting no change", "least_change_taken_as_resolved": "17%"}}}, "atoms_in_the_cell": {"Al": 8, "Hf": 21, "O": 63, "Sc": 2, "Zr": 3}, "density_g_per_cm3": 7.681, "youngs_modulus_gpa": 149.245, "mean_coordination": 6.118, "mean_bond_length_angstrom": 2.051, "formation_energy_ev_per_atom": -3.606, "static_dielectric_constant": 17.624, "refractive_index": 2.033, "tauc_gap_ev": 5.367, "bulk_modulus_gpa": 134.539, "shear_modulus_gpa": 56.742, "electronic_dielectric_constant": 4.02, "hse06_gap_between_levels_at_gamma_ev": 5.255, "failures": [], "structure_from_the_learned_potential": {"cubic_cell_side_angstrom": 10.523, "positions_angstrom": {"Al": [[0.67, 8.369, 6.182], [9.243, 6.914, 4.328], [0.555, 0.081, 8.774], [1.556, 2.835, 10.493], [0.715, 0.845, 5.039], [10.402, 4.562, 4.898], [6.958, 4.945, 2.807], [1.82, 0.719, 2.32]], "Hf": [[6.303, 0.465, 2.882], [4.36, 2.787, 0.631], [10.518, 7.732, 9.464], [8.729, 9.821, 6.587], [8.298, 4.923, 7.275], [5.432, 5.739, 10.373], [7.127, 8.242, 10.5], [2.236, 5.76, 10.075], [9.411, 2.52, 2.138], [5.101, 2.929, 8.041], [7.962, 1.194, 9.181], [7.899, 2.255, 5.149], [3.037, 8.81, 4.398], [9.387, 9.88, 1.302], [9.104, 4.849, 10.474], [3.411, 2.096, 5.254], [3.941, 0.14, 8.786], [5.633, 10.286, 5.919], [0.841, 7.192, 2.171], [3.715, 8.458, 1.24], [2.554, 5.619, 7.01]], "O": [[5.424, 4.475, 1.676], [1.463, 6.736, 8.409], [9.258, 6.127, 8.683], [5.85, 7.359, 9.146], [1.324, 9.703, 5.224], [10.085, 8.512, 2.715], [7.952, 1.523, 3.177], [8.762, 3.493, 8.972], [2.727, 4.131, 0.816], [3.82, 5.583, 8.802], [6.753, 5.966, 6.638], [9.216, 5.67, 5.63], [4.253, 6.155, 6.191], [7.048, 8.742, 6.702], [0.126, 5.94, 3.623], [6.665, 3.464, 6.844], [9.623, 0.805, 7.92], [0.02, 3.4, 0.744], [1.516, 1.794, 6.355], [4.926, 8.292, 5.12], [1.128, 4.461, 6.158], [9.917, 3.168, 3.958], [3.733, 6.391, 0.801], [4.659, 9.32, 7.49], [9.582, 8.261, 5.417], [6.962, 9.615, 4.326], [0.069, 9.726, 10.209], [5.464, 5.956, 3.699], [9.281, 3.285, 6.424], [7.853, 6.625, 3.276], [3.786, 0.075, 4.912], [5.825, 1.521, 4.641], [5.623, 3.838, 9.784], [8.591, 1.231, 0.544], [7.335, 0.822, 6.636], [3.803, 3.711, 6.651], [7.788, 9.737, 9.272], [5.74, 7.504, 1.363], [5.251, 1.429, 1.596], [4.428, 9.576, 10.381], [7.089, 3.967, 4.286], [8.225, 4.171, 1.723], [3.591, 2.206, 9.355], [7.361, 9.534, 1.671], [0.053, 0.748, 2.209], [0.242, 5.997, 0.478], [7.408, 5.995, 0.084], [1.896, 1.541, 3.887], [6.016, 1.35, 9.059], [2.023, 7.342, 5.828], [2.724, 7.092, 3.047], [4.467, 1.282, 6.963], [1.412, 4.132, 8.976], [4.751, 9.301, 2.806], [1.777, 7.794, 0.339], [2.28, 9.524, 2.463], [0.848, 1.744, 9.3], [9.051, 7.953, 0.363], [2.493, 1.679, 1.056], [2.163, 10.102, 8.406], [3.871, 3.724, 4.07], [10.396, 8.911, 7.71], [9.502, 0.682, 5.239]], "Sc": [[5.456, 4.674, 5.417], [3.827, 5.218, 2.745]], "Zr": [[6.212, 7.919, 3.424], [0.385, 2.878, 7.659], [5.507, 7.469, 7.144]]}}, "structure_relaxed_by_dft": {"cubic_cell_side_angstrom": 10.488, "positions_angstrom": {"Al": [[0.679, 8.308, 6.143], [9.283, 6.99, 4.143], [0.543, 0.065, 8.713], [1.623, 2.755, 10.396], [0.728, 0.819, 5.003], [10.383, 4.599, 4.786], [6.966, 4.933, 2.814], [1.754, 0.632, 2.29]], "Hf": [[6.274, 0.435, 2.933], [4.349, 2.749, 0.745], [0.044, 7.704, 9.421], [8.722, 9.817, 6.472], [8.255, 5.018, 7.148], [5.453, 5.604, 10.365], [7.058, 8.166, 0.012], [2.247, 5.674, 10.066], [9.405, 2.513, 2.074], [4.909, 3.07, 8.103], [7.859, 1.276, 9.088], [7.912, 2.258, 5.055], [3.08, 8.761, 4.413], [9.236, 9.887, 1.166], [9.127, 4.81, 10.395], [3.363, 2.092, 5.232], [3.938, 0.177, 8.804], [5.627, 10.343, 5.993], [0.887, 7.273, 2.136], [3.74, 8.376, 1.236], [2.517, 5.531, 6.993]], "O": [[5.429, 4.44, 1.737], [1.588, 6.712, 8.409], [9.297, 6.094, 8.598], [5.759, 7.275, 9.144], [1.35, 9.652, 5.213], [9.935, 8.417, 2.706], [7.911, 1.532, 3.1], [8.765, 3.445, 8.914], [2.713, 4.074, 0.869], [3.884, 5.19, 8.835], [6.82, 6.156, 6.397], [9.212, 5.712, 5.494], [4.265, 6.134, 6.329], [7.043, 8.857, 6.861], [0.199, 5.935, 3.52], [6.504, 3.726, 7.02], [9.556, 0.751, 7.871], [0.07, 3.373, 0.687], [1.472, 1.784, 6.314], [4.94, 8.272, 5.173], [1.07, 4.443, 6.106], [9.871, 3.17, 3.916], [3.749, 6.324, 0.77], [4.632, 9.339, 7.498], [9.561, 8.253, 5.359], [6.97, 9.606, 4.423], [0.091, 9.674, 10.159], [5.426, 5.955, 3.727], [9.157, 3.313, 6.383], [7.827, 6.58, 3.215], [3.825, 0.09, 4.894], [5.839, 1.559, 4.649], [5.694, 3.669, 9.906], [8.537, 1.304, 0.508], [7.346, 0.934, 6.639], [3.681, 3.72, 6.575], [7.754, 9.802, 9.528], [5.727, 7.401, 1.401], [5.162, 1.297, 1.632], [4.466, 9.509, 10.355], [7.073, 3.983, 4.314], [8.228, 4.18, 1.698], [3.48, 2.249, 9.417], [7.286, 9.428, 1.763], [10.483, 0.686, 2.161], [0.286, 5.988, 0.449], [7.414, 5.945, 10.477], [1.886, 1.483, 3.836], [5.896, 1.345, 8.977], [2.018, 7.262, 5.787], [2.772, 7.067, 3.035], [4.402, 1.374, 6.969], [1.402, 4.113, 8.891], [4.719, 9.209, 2.85], [1.834, 7.766, 0.318], [2.21, 9.397, 2.448], [0.803, 1.73, 9.225], [9.02, 7.905, 0.31], [2.462, 1.59, 1.055], [2.163, 10.072, 8.388], [3.833, 3.706, 4.034], [10.369, 8.861, 7.659], [9.481, 0.712, 5.145]], "Sc": [[5.429, 4.71, 5.436], [3.795, 5.216, 2.754]], "Zr": [[6.215, 7.879, 3.473], [0.304, 2.874, 7.611], [5.52, 7.503, 7.148]]}}, "run_times": ["melt and quench on the learned potential PET-MAD-S 1.6 (with VASP's single points, to correct its pressure), 6 runs (97 to 102 atoms): 5,771 to 10,113 s each on 4 vCPUs (AMD EPYC).", "r²SCAN+rVV10 relaxation in VASP, 6 runs (97 to 102 atoms): 307 to 1,034 s each on 16 vCPUs (AMD EPYC).", "r²SCAN response to a field in VASP, 4 runs (97 to 102 atoms): 1,002 to 2,193 s each on 16 vCPUs (AMD EPYC, Intel Xeon).", "r²SCAN+rVV10 force constants in VASP, 4 runs (97 to 102 atoms): 335 to 822 s each on 16 vCPUs (AMD EPYC, Intel Xeon).", "r²SCAN+rVV10 elastic constants in VASP, 6 runs (97 to 102 atoms): 684 to 1,364 s each on 16 vCPUs (AMD EPYC, Intel Xeon).", "HSE06 levels in VASP, 4 runs (97 to 102 atoms): 135 to 341 s each on 16 vCPUs (AMD EPYC, Intel Xeon).", "r²SCAN optical spectrum in VASP, 4 runs (97 to 102 atoms): 370 to 982 s each on 16 vCPUs (AMD EPYC)."]}